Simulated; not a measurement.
{"formula": "ZnCr2Te4", "space_group": "Fd-3m", "property": "orbital make-up of the electronic states", "method": {"name": "r²SCAN+rVV10, with Löwdin's projections of the states", "program": "our DFT code", "known_error": "In our tests on 61 crystals, our DFT code and VASP agreed within 0.05 eV on a centre and 1 point on a share nine times in ten, but another choice of orbitals often changes a share by 10 to 60% of itself, and typically moves a centre by 0.1 eV, or by 0.3 for an early metal's d and 0.7 for a metal's p."}, "notes": ["Our DFT code projects the states on free atoms' orbitals, made orthogonal by Löwdin's method, and our own script averages over energy, so counts and shares are approximate.", "A shell's centre is the mean energy of the middle 80% of its filled states, over all its element's atoms, and its marks are the means around their 10% and 90% points. Its count includes its share of the bonds, so a formally empty shell has one too.", "In our tests against measurement (in arXiv:1505.05245 and arXiv:2007.11150), r²SCAN put the d states of Zn and Cd 1.6 to 3.2 eV too high.", "Energies are from the Fermi level, and states are counted down to −17 eV. A shell may have gaps between its marks, so its centre is a mean and needn't be a level. Weight in a distant band can pull a mark far out, and the centre too.", "Densities of states are of both spins, and are converged to about 5%, except beside narrow peaks and in dips. Those at the Fermi level are averaged over about 0.1 eV, so beside a steep edge they take in its tail.", "The rest of the states lies in shells that aren't named, such as most elements' outer s, or in no orbital, as between the atoms. Most metals' empty p shells aren't projected on, so their neighbours' counts and shares take in part of that weight.", "These states are calculated without spin–orbit coupling, which would split Te 5p.", "The remaining notes are on the crystal's structure and ground state.", "r²SCAN+rVV10 can give a metal moments that are too large, or that the real one lacks, and can choose the wrong order."], "caution": "The crystal's structure or ground state is in some doubt; see the notes after the results.", "structure": {"origin_choice": 2, "cell": {"a": 11.343}, "sites": [["Zn", "8a", 0.125, 0.125, 0.125], ["Cr", "16d", 0.5, 0.5, 0.5], ["Te", "32e", 0.2592, 0.2592, 0.2592]], "relaxed_in": "r²SCAN+rVV10", "starting_structure": "a calculated one, made by putting other elements into a structure from the Materials Project or the Crystallography Open Database and relaxing it with the learned potential PET-OMat"}, "values": {"filled_shells": {"Zn 3d": {"electrons_per_atom": 10.0, "centre_eV": -7.69, "lower_mark_eV": -7.8, "upper_mark_eV": -7.6}, "Cr 3d": {"electrons_per_atom": 4.8, "centre_eV": -2.54, "lower_mark_eV": -4.4, "upper_mark_eV": -1.6}, "Te 5s": {"electrons_per_atom": 1.8, "centre_eV": -11.56, "lower_mark_eV": -12.4, "upper_mark_eV": -9.2}, "Te 5p": {"electrons_per_atom": 4.6, "centre_eV": -3.08, "lower_mark_eV": -5.3, "upper_mark_eV": -1.3}}, "states_at_the_fermi_level_per_eV_per_atom": 0.023, "mean_states_per_eV_per_atom_in_ranges_from_the_fermi_level": {"−1.5 to 0 eV": 0.29, "−0.3 to 0 eV": 0.083, "0 to 0.3 eV": null, "0 to 1.5 eV": 0.38}, "shares_at_the_fermi_level_percent": {"Te 5p": 85, "Cr 3d": 7, "Zn 3d": 1, "the rest": 6}, "states_at_the_fermi_level_per_eV_per_atom_of_its_element": {"Zn 3d": 0.001, "Cr 3d": 0.006, "Te 5s": 0.0, "Te 5p": 0.035}}, "ground_state": {"method": "r²SCAN+rVV10", "program": "our DFT code", "energy_above_hull_meV_per_atom": 0, "magnetic_order": "ferromagnetic"}, "notes_on_the_results": {"notes": ["No value is given for the mean density of states from 0 to 0.3 eV, since the k-mesh may be too coarse for it.", "Within 1.5 eV of the Fermi level the density of states, per eV and atom and averaged over about 0.1 eV, is highest (0.82) at the lower end of that range. Within 1.5 eV of the Fermi level it is lowest (0.019) at +0.05 eV.", "The remaining notes are on the crystal's structure and ground state.", "The ground state's bands, in r²SCAN+rVV10, touch or overlap only slightly, and that functional can close a real gap."]}, "run_times": {"this_property": ["Our DFT code, r²SCAN+rVV10 single point with density of states (14 atoms, 6×6×6 k-mesh, 10×10×10 k-mesh for the density of states, spin-polarised): 52 s on 16 vCPUs (AMD EPYC)."]}}